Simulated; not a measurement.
{"formula": "C24H26N6O4", "space_group": "P-1", "property": "refractive index and optical absorption", "method": {"name": "r²SCAN+rVV10 by independent particles, moved to HSE06's gap, without excitons, local fields, phonons or spin–orbit coupling", "program": "dft", "known_error": "In our tests on three crystals of molecules or rare-gas atoms the refractive index was 6 to 9% too high, partly because their relaxed cells are denser than the measured ones."}, "notes": ["Local fields, which are strong in a molecule or a molecular ion, would lower the index most along its bonds, and can halve the birefringence, though they hardly changed a carbonate's.", "The onsets rest on HSE06's gap, which is too narrow in such crystals, and leave out excitons, which lower a real edge and so take back much of that error, or reverse it. In our two tests, that gap lay 0.3 and 0.4 eV above the measured edge of absorption.", "Coordinates of k are in the reciprocal axes of the conventional cell.", "The remaining notes are on the crystal's structure and ground state.", "In a crystal of molecules, the gap in r²SCAN+rVV10 was typically 35 to 45% narrower than by G₀W₀ in our tests."], "values": {"refractive_index_at_long_wavelengths": 1.76, "electronic_permittivity": 3.11, "refractive_index_at_589_nm": 1.81, "refractive_index_at_589_nm_by_polarisation": {"at 9° from c": 1.72, "at 13° from a": 1.83, "at 30° from b": 1.87}, "birefringence_at_long_wavelengths": 0.148, "birefringence_at_589_nm": 0.152, "abbe_number": 23, "onset_of_direct_absorption_at_1_per_μm_eV": 4.06, "onset_above_band_gap_eV": 0.04, "onset_of_direct_absorption_at_10_per_μm_eV": 4.08, "direct_absorption_at_589_nm_per_μm": 0, "efficiency_of_an_ideal_solar_cell_0.5_μm_thick_by_direct_absorption_percent": 0.0}, "structure": {"cell": {"a": 5.432, "b": 6.7, "c": 14.856, "alpha": 79.11, "beta": 83.94, "gamma": 76.66}, "sites": [["C", "2i", 0.0325, 0.1186, 0.2851], ["C", "2i", 0.0478, 0.9073, 0.3182], ["C", "2i", 0.1087, 0.704, 0.0396], ["C", "2i", 0.1143, 0.9331, 0.0249], ["C", "2i", 0.1167, 0.4573, 0.4759], ["C", "2i", 0.109, 0.1917, 0.7171], ["C", "2i", 0.1456, 0.7782, 0.7773], ["C", "2i", 0.2246, 0.8005, 0.3922], ["C", "2i", 0.284, 0.0762, 0.7792], ["C", "2i", 0.3145, 0.5622, 0.0959], ["C", "2i", 0.4398, 0.2446, 0.4259], ["C", "2i", 0.46, 0.4398, 0.3823], ["H", "2i", 0.0733, 0.3216, 0.9257], ["H", "2i", 0.0957, 0.3575, 0.6958], ["H", "2i", 0.1208, 0.9808, 0.091], ["H", "2i", 0.1165, 0.6498, 0.9743], ["H", "2i", 0.1568, 0.2016, 0.3081], ["H", "2i", 0.1556, 0.8665, 0.4542], ["H", "2i", 0.1675, 0.6132, 0.8042], ["H", "2i", 0.2897, 0.9585, 0.9855], ["H", "2i", 0.4131, 0.8316, 0.3724], ["H", "2i", 0.4117, 0.1485, 0.8072], ["H", "2i", 0.4061, 0.5047, 0.6693], ["H", "2i", 0.4819, 0.2728, 0.1281], ["H", "2i", 0.4316, 0.9022, 0.5804], ["O", "2i", 0.345, 0.3654, 0.0863], ["O", "2i", 0.4377, 0.6191, 0.1468], ["N", "2i", 0.2263, 0.2561, 0.484], ["N", "2i", 0.2556, 0.5757, 0.4146], ["N", "2i", 0.3053, 0.8717, 0.8073]], "relaxed_in": "r²SCAN+rVV10", "starting_structure": "a measured one from the Crystallography Open Database"}, "ground_state": {"method": "r²SCAN+rVV10", "program": "dft", "energy_above_hull_meV_per_atom": 181, "magnetic_order": "none"}, "notes_on_the_results": {"notes": ["Every transition is moved up by 0.77 eV, which makes the least direct gap 4.06 eV, as in HSE06. The band gap in HSE06 is 4.02 eV, and without phonons nothing is absorbed between the two.", "The transition across r²SCAN+rVV10's least direct gap, at a point near k = (−0.15, 0.2, 0.55), is weak: its Kane energy 2|p|²/m is 0.50 eV, as a mean over polarisations. The first transition at that point whose mean Kane energy is 1 eV or more lies 0.39 eV higher. But absorption is strong just above that gap, so the transition across the least direct gap doesn't describe the edge.", "Some polarisation reaches 1 per μm at 4.06 eV, and at 4.25 eV all of them do, a spread of 0.19 eV. The first polarisation lies at 41° from a and the last at 7° from b, 75° apart.", "Up to 11 eV, the mean ε₂, smoothed by 0.1 eV, has peaks of 3.4 at 4.4 eV, 4.5 at 6.3 eV and 2.0 at 7.8 eV.", "The remaining notes are on the crystal's structure and ground state.", "Its volume ends 6% smaller than in the measured structure from which it began. The calculation leaves out thermal and zero-point expansion."]}, "run_times": {"this_property": ["HSE06 single point with band energies (60 atoms, 12 k-points, bands at 9 k-points): 40 s on 16 vCPUs (Intel Xeon).", "r²SCAN+rVV10 single point with independent-particle optics (60 atoms, 40 k-points, 20-point k-mesh for the optics, 221 bands, k·p interpolation between the k-points): 64 s on 16 vCPUs (Intel Xeon).", "r²SCAN+rVV10 single point with independent-particle optics (60 atoms, 40 k-points, 1 k-point for the optics, 81 empty bands): 44 s on 16 vCPUs (Intel Xeon).", "Together these used 39 vCPU-minutes."]}}